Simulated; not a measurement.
{"formula": "Ti6FeRh", "space_group": "I4/mmm", "property": "magnetic ground state among collinear orders", "method": {"name": "r²SCAN", "program": "dft", "known_error": "On metals of V to Ni other than oxides and halides in our tests, it told rightly whether a magnet has a net moment or is an antiferromagnet in 82 of 96, made strong magnets' net moments 14% too large on average, and gave moments to 13 of 22 that have no magnetic order. Its competing phases and elements may have used any of our builds. Put on one zero, their energies agreed within 0.13 meV per atom in nine of ten, but about one magnetic run in fifty ended in another state."}, "notes": ["The moments are spins alone, and a site's is that within a sphere whose radius is about 0.4 of its atom's shortest bond.", "A label such as Ti1 counts that element's sites, in the structure's order.", "Moments that are too large can reverse the polarisation's sign, as they do in iron.", "r²SCAN puts the magnetic metals Cr, Fe and Co too low in energy beside many of their compounds, so one that has been made can seem unstable, most of all where that element is among its competing phases.", "In our tests r²SCAN made most magnetic metals' net moments too large, a few by over half. A weak moment can be several times too large, and even a large one may not be real."], "caution": "Some of these results are doubtful; see the notes after them.", "structure": {"cell": {"a": 4.319, "c": 13.376}, "sites": [["Ti", "4e", 0, 0, 0.2475], ["Ti", "8g", 0, 0.5, 0.1125], ["Fe", "2a", 0, 0, 0], ["Rh", "2b", 0, 0, 0.5]], "relaxed_in": "r²SCAN", "starting_structure": "a calculated one from the Alexandria database"}, "values": {"magnetic_order": "ferrimagnetic", "kind_of_order_is_decided_in_this_method": true, "net_moment_μB_per_formula_unit": 0.62, "magnetisation_T": 0.058, "site_moments_μB": {"Ti1": 0.04, "Ti2": 0.39, "Fe": -1.66, "Rh": -0.21}, "spin_polarisation_at_fermi_level_percent": -1, "list_of_orders": [{"order": "parallel spins on Fe", "energy_meV_per_magnetic_atom": 0}, {"order": "spins opposed in 1/4 of the Fe–Fe pairs at 4.32 Å and 1/4 at 7.35 Å", "energy_meV_per_magnetic_atom": 16.1}, {"order": "spins opposed in all of the Fe–Fe pairs at 4.32 Å and half at 7.35 Å", "energy_meV_per_magnetic_atom": 19.1}, {"order": "spins opposed in half of the Fe–Fe pairs at 4.32 Å and half at 7.35 Å", "energy_meV_per_magnetic_atom": 22}]}, "ground_state": {"method": "r²SCAN", "program": "dft", "energy_above_hull_meV_per_atom": 68}, "notes_on_the_results": {"notes": ["By their coarse meshes of k-points, the list's energies can be several meV off.", "The polarisation is averaged over about 0.1 eV, and is negative since it favours the minority spin.", "The largest moments, on Fe, are outweighed by an opposed spin that is spread over the other atoms and between them.", "This is the lowest state found from 11 collinear starts. The list's distances and energies, per Fe, are from rougher runs with fewer k-points, on the structure relaxed from parallel spins. With the two compared states relaxed and with the full k-points, the best other state whose large spins aren't parallel (spins opposed in half of the pairs at 4.32 Å and half at 7.35 Å) lies 10.0 meV per Fe higher. The list leaves out further states, from +28 up."]}}